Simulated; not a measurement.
{"formula": "Ca4GeSe5", "space_group": "I4", "property": "refractive index and optical absorption", "method": {"name": "r²SCAN+rVV10 by independent particles, moved to HSE06's gap, without excitons, local fields, phonons or spin–orbit coupling", "program": "dft", "known_error": "In our tests on 54 crystals with direct gaps over 1.2 eV, it missed the refractive index measured below the gap by 3% on average, while Abbe numbers were about a quarter too high, and absorption near the edge was often only half the measured."}, "notes": ["The onsets share the error of HSE06's gap. In our tests on 150 semiconductors to which it gave 1 to 4 eV, HSE06 missed the measured gap by 0.3 eV on average, and was up to about 1 eV too narrow in ionic ones.", "Coordinates of k are in the reciprocal axes of the conventional cell.", "The remaining notes are on the crystal's structure and ground state.", "The gap in r²SCAN+rVV10 is typically 20 to 30% too narrow, by our tests."], "structure": {"cell": {"a": 9.286, "c": 5.893}, "sites": [["Ca", "8c", 0.1008, 0.3004, 0], ["Ge", "2a", 0, 0, 0.4677], ["Se", "2a", 0, 0, 0.035], ["Se", "8c", 0.0987, 0.2963, 0.4988]], "relaxed_in": "r²SCAN+rVV10", "starting_structure": "a calculated one from the Alexandria database"}, "values": {"refractive_index_at_long_wavelengths": 2.55, "electronic_permittivity": 6.49, "refractive_index_at_589_nm": 2.77, "refractive_index_at_589_nm_by_polarisation": {"across c": 2.74, "along c": 2.82}, "birefringence_at_long_wavelengths": 0.011, "birefringence_at_589_nm": 0.081, "abbe_number": 7.8, "onset_of_direct_absorption_at_1_per_μm_eV": 2.97, "onset_above_band_gap_eV": 0.18, "onset_of_direct_absorption_at_10_per_μm_eV": 2.97, "direct_absorption_at_589_nm_per_μm": 0, "efficiency_of_an_ideal_solar_cell_0.5_μm_thick_by_direct_absorption_percent": 4.7}, "ground_state": {"method": "r²SCAN+rVV10", "program": "dft", "energy_above_hull_meV_per_atom": 36, "magnetic_order": "none"}, "notes_on_the_results": {"notes": ["Every transition is moved up by 0.36 eV, which makes the least direct gap 2.97 eV, as in HSE06. The band gap in HSE06 is 2.79 eV, and without phonons nothing is absorbed between the two.", "The transition across r²SCAN+rVV10's least direct gap, at the zone-boundary point k = (0.5, 0.5, 0.5), is allowed: its Kane energy 2|p|²/m is 3.79 eV, as a mean over polarisations (0.00 across c and 11 along c).", "Some polarisation reaches 1 per μm at 2.97 eV, and at 3.42 eV all of them do, a spread of 0.45 eV. By axis, it is first reached at 3.42 eV across c and 2.97 eV along c.", "Up to 10 eV, the mean ε₂, smoothed by 0.1 eV, has peaks of 3.5 at 3.1 eV and 14 at 4.9 eV.", "Sunlight (AM1.5G) offers 3.2 mA/cm² above the band gap of 2.79 eV, of which a film 500 nm thick on a mirror, with no reflection at its front, absorbs 2.0 by direct transitions. With only the radiative loss of a perfect absorber with that gap, a film's efficiency would be 4.7%."]}, "run_times": {"this_property": ["HSE06 single point with band energies (10 atoms, 45 k-points, bands at 7 k-points): 24 s on 16 vCPUs (AMD EPYC).", "r²SCAN+rVV10 single point with independent-particle optics, 2 runs (10 atoms, 81 k-points): 40 s (1 k-point for the optics, 41 empty bands) and 6.1 min (67 empty bands, k·p interpolation between the k-points) on 4 vCPUs (AMD EPYC).", "Together these used 34 vCPU-minutes."]}}